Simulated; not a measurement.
{"formula": "La2CoGaO6", "space_group": "R-3", "property": "phonon spectrum", "method": {"name": "harmonic phonons by finite displacements in r²SCAN+U", "program": "The DFT code for the forces and phonopy 4.13 for the interpolation, with our own scripts for the force constants and sums", "known_error": "In our tests of r²SCAN on insulators without moments, the highest optical frequency at Γ, without any longitudinal shift, was typically 1.3% from the measured one (91 crystals) and the entropy at 298 K 1.2% (62), with nine in ten within about 6 and 4%, but one soft polar mode was 30% too low."}, "notes": ["The force constants are from frozen waves at 8 distinct wavevectors, on a superlattice that is at least 10 Å across.", "Its magnetic state has less symmetry than its space group, as has any distortion that comes with it, which can split modes, and where it makes two kinds of one named point, the softer is listed.", "The LO–TO splitting is from Born charges and ε∞ found by perturbation theory with r²SCAN+U.", "The sums over the modes are given whether or not the crystal survives to each temperature, and leave out anharmonicity and thermal expansion.", "An instability between the calculated wavevectors could be missed, as could a weak one to a uniform strain.", "The Debye temperature is that of a Debye spectrum with the same mean frequency, and can lie far from the usual one, which rests on the sound waves.", "The dispersion's lines are in the reciprocal axes of the conventional cell, and run from Γ up to the wave that doubles the primitive cell. A point with * is interpolated, which is least sure for the lowest branches, and can make a real mode imaginary. At ζ = 0 the longitudinal modes have their shift for that direction.", "Wavevectors q are in the reciprocal axes of the conventional cell.", "The remaining notes are on the crystal's structure and ground state.", "In a compound of low-spin Fe, Co or Ni without moments, the gap in r²SCAN+U can be too wide as well as too narrow."], "structure": {"cell": {"a": 5.466, "c": 13.174}, "sites": [["La", "6c", 0, 0, 0.2495], ["Co", "3a", 0, 0, 0], ["Ga", "3b", 0, 0, 0.5], ["O", "18f", 0.0041, 0.4488, 0.7493]], "relaxed_in": "r²SCAN+U (U = 2.3 eV on Co)", "starting_structure": "a calculated one from the Materials Project"}, "values": {"has_imaginary_modes": false, "highest_frequency_cm-1": 732, "optical_frequencies_at_gamma_cm-1": [55, 59, 129, 141, 165, 165, 168, 169, 251, 261, 261, 272, 299, 300, 373, 374, 395, 411, 412, 429, 430, 537, 537, 573, 598, 599, 732], "frequencies_at_zone_boundary_cm-1": {"q = (0, 1/2, 1)": [71, 86, 105, 117, 130, 132, 184, 190, 201, 225, 246, 254, 279, 288, 313, 316, 329, 343, 364, 380, 393, 429, 489, 492, 539, 565, 591, 592, 650, 708], "q = (1/2, 0, 1/2)": [83, 94, 107, 116, 118, 134, 165, 169, 190, 201, 241, 244, 257, 268, 287, 313, 336, 342, 367, 389, 398, 416, 488, 504, 506, 519, 592, 607, 699, 722], "q = (0, 0, 3/2)": [109, 109, 116, 116, 118, 137, 202, 202, 204, 204, 242, 264, 265, 284, 307, 327, 329, 329, 391, 392, 423, 424, 448, 455, 503, 504, 607, 607, 689, 719]}, "dispersion_cm-1": {"(ζ, 0, 0)": {"ζ = 0": [0, 0, 0, 55, 59, 129, 141, 165, 165, 168, 201, 251, 261, 272, 273, 299, 343, 373, 374, 395, 411, 429, 430, 503, 537, 537, 573, 598, 686, 732], "ζ = 3/4*": [85, 94, 108, 122, 131, 142, 184, 187, 194, 205, 223, 253, 275, 284, 290, 316, 339, 357, 369, 389, 404, 416, 468, 480, 508, 540, 578, 613, 684, 718], "ζ = 3/2": [74, 86, 104, 116, 129, 131, 184, 189, 204, 225, 246, 254, 279, 288, 312, 315, 329, 343, 362, 380, 394, 429, 490, 492, 539, 565, 591, 592, 650, 708]}, "(ζ, ζ, 0)": {"ζ = 0": [0, 0, 0, 55, 59, 129, 141, 165, 165, 168, 201, 251, 261, 272, 273, 299, 343, 373, 374, 395, 411, 429, 430, 503, 537, 537, 573, 598, 686, 732], "ζ = 1/3*": [81, 92, 97, 111, 124, 143, 179, 194, 205, 217, 236, 242, 259, 270, 306, 311, 324, 354, 371, 386, 401, 420, 490, 496, 514, 561, 573, 598, 685, 713], "ζ = 1/2": [71, 86, 105, 117, 130, 132, 184, 190, 201, 225, 246, 254, 279, 288, 313, 316, 329, 343, 364, 380, 393, 429, 489, 492, 539, 565, 591, 592, 650, 708]}, "(0, 0, ζ)": {"ζ = 0": [0, 0, 0, 55, 59, 129, 165, 165, 168, 169, 195, 251, 261, 261, 299, 300, 343, 374, 393, 411, 412, 425, 429, 430, 537, 537, 598, 599, 671, 732], "ζ = 3/4*": [69, 69, 114, 115, 119, 123, 174, 174, 184, 185, 196, 265, 265, 271, 311, 311, 321, 360, 401, 402, 420, 427, 428, 443, 518, 519, 604, 605, 677, 728], "ζ = 3/2": [109, 109, 116, 116, 118, 137, 202, 202, 204, 204, 242, 264, 265, 284, 307, 327, 329, 329, 391, 392, 423, 424, 448, 455, 503, 504, 607, 607, 689, 719]}}, "density_of_states": {"bin_width_cm-1": 40, "percent_of_modes": [0, 2, 11, 7, 9, 7, 8, 8, 6, 9, 5, 2, 6, 4, 5, 2, 1, 4, 1]}, "mean_frequency_cm-1": 330, "mean_frequency_by_element_cm-1": {"La": 134, "Co": 335, "Ga": 244, "O": 409}, "debye_temperature_of_the_mean_frequency_K": 633, "widest_gap_cm-1": 36, "branch_groups": [{"branches": 28, "range_cm-1": [0, 614], "kinetic_energy_percent": {"O": 57, "La": 21, "Ga": 11, "Co": 11}}, {"branches": 1, "range_cm-1": [650, 699], "kinetic_energy_percent": {"O": 94}}, {"branches": 1, "range_cm-1": [707, 732], "kinetic_energy_percent": {"O": 96}}], "zero_point_energy_meV_per_atom": 61.4, "vibrational_free_energy_meV_per_atom": {"50 K": 61, "100 K": 60, "200 K": 50, "298 K": 32, "600 K": -58, "1000 K": -235}, "vibrational_entropy_J_per_K_mol_atoms": {"50 K": 1.3, "100 K": 5.1, "200 K": 13.5, "298 K": 20.7, "600 K": 36.0, "1000 K": 48.2}, "isochoric_heat_capacity_J_per_K_mol_atoms": {"50 K": 3.1, "100 K": 8.4, "200 K": 16.0, "298 K": 19.8, "600 K": 23.4, "1000 K": 24.4}, "isochoric_specific_heat_at_298_K_J_per_g_K": 0.393, "mean_on_site_force_constant_N_per_m": {"La": 185, "Co": 446, "Ga": 279, "O": 184}, "rms_displacement_along_one_axis_at_298_K_Å": {"La": 0.07, "Co": 0.053, "Ga": 0.059, "O": 0.087}, "rms_displacement_along_one_axis_at_0_K_Å": {"La": 0.033, "Co": 0.032, "Ga": 0.034, "O": 0.057}, "rms_displacement_by_axis_at_298_K_Å": {"La": {"c": 0.07, "perpendicular to c": 0.07}, "Co": {"c": 0.052, "perpendicular to c": 0.053}, "Ga": {"c": 0.059, "perpendicular to c": 0.06}, "O": {"c": 0.092, "perpendicular to c": 0.083}}}, "ground_state": {"method": "r²SCAN+U", "program": "dft", "energy_above_hull_meV_per_atom": 0, "magnetic_order": "none"}, "notes_on_the_results": {"notes": ["The optical frequencies at Γ are without the shift of the longitudinal modes, which takes none above the highest.", "The zone's boundary is listed only where a wave doubles the cell. The softest mode there has 73% of its kinetic energy on La and 27% on O. O moves furthest."]}, "run_times": {"this_property": ["r²SCAN+U single point, 37 runs (10 atoms, 6×6×6 k-mesh): 23 to 35 s each on 4 vCPUs (AMD EPYC), summing to 18 min.", "r²SCAN+U single point, 114 runs (20 atoms, 108 k-points): 11 to 27 s each on 16 vCPUs, summing to 30 min.", "r²SCAN+U DFPT permittivity and Born charges with their ground state (10 atoms, 5×5×5 k-mesh, further k-points of its own for the field's response): 22 s on 16 vCPUs (AMD EPYC).", "phonopy, phonon spectrum and thermal properties from given force constants (10 atoms): 6 s on 4 vCPUs (AMD EPYC).", "phonopy, phonon density of states from given force constants (10 atoms): 3 s on 4 vCPUs (AMD EPYC).", "phonopy, phonon dispersion from given force constants (10 atoms): 2 s on 4 vCPUs (AMD EPYC).", "Together these used 9.3 vCPU-hours."]}}